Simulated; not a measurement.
{"formula": "PtGe", "space_group": "Pnma", "property": "relaxed structure and ground state", "method": {"name": "rev-vdW-DF2", "program": "VASP 6.6.1", "in_general": "The crystal is relaxed with density functional theory in VASP, a plane-wave PAW code, using rev-vdW-DF2, a nonlocal van der Waals functional, with spin. DFT starts from a learned potential's guess (PET-MAD or PET-OMat) where that lies near the starting structure, and from the starting structure too where the guess goes far. A few collinear magnetic orders are tried wherever a moment survives, and the relaxation keeps the starting symmetry unless such an order lowers it. All this is at 0 K, for perfectly ordered crystals, without zero-point energy, spin–orbit coupling or a Hubbard U. VASP gives the energies, forces and stresses, and our own optimiser moves the atoms and the cell, with the stress corrected for the finite cutoff."}, "structure": {"cell": {"a": 5.804, "b": 3.734, "c": 6.139}, "sites": [["Pt", "4c", 0.0003, 0.25, 0.1925], ["Ge", "4c", 0.3131, 0.25, 0.9116]], "relaxed_in": "rev-vdW-DF2", "starting_structure": "a measured one from the Crystallography Open Database", "before_relaxation": {"space_group": "Pnma", "cell": {"a": 5.719, "b": 3.697, "c": 6.084}, "sites": [["Pt", "4c", 0.0005, 0.25, 0.1908], ["Ge", "4c", 0.315, 0.25, 0.91]]}}, "values": {"volume_Å3_per_atom": 16.63, "density_g_per_cm3": 13.36, "formation_energy_eV_per_atom": -0.452, "band_gap_eV": 0.0, "magnetic_order": "none"}, "measured": ["Measured at an unlisted temperature: a = 5.719 Å, b = 3.697 Å and c = 6.084 Å (Graeber et al., Acta Crystallographica B 29, 1991, 1973; COD 2107071). The relaxed volume is 3.4% larger. In the measured cell, the relaxed fractional coordinates put every atom within 0.02 Å of its measured place."], "notes_on_the_results": {"notes": ["Relaxed PtGe: space group Pnma, 8 atoms in the primitive cell, 16.63 Å³ per atom, 13.36 g/cm³", "Neighbours: Pt has 6 Ge at 2.50 to 2.68 Å and 4 Pt (2 at 2.99 and 2 at 3.01 Å). Ge has 6 Pt at 2.50 to 2.68 Å. The shortest Ge–Ge distance is 3.06 Å.", "Formation energy: −0.452 eV per atom, from fcc Pt (space group Fm-3m) and Ge (space group Fd-3m).", "Magnetism: no moments. No lower state came from starting with parallel spins.", "Band gap (rev-vdW-DF2): none, so it is a metal. Its electrons could fill whole bands, but these overlap the next by at least 1.48 eV. The density of states at the Fermi level, averaged over about 0.1 eV, is 0.26 per eV per atom."]}, "run_times": {"this_calculation": ["VASP, rev-vdW-DF2 single point, 4 runs (8 atoms): from 44 s (54 k-points, spin-polarised, light settings) to 1.7 min (350 k-points) on 16 vCPUs (AMD EPYC), summing to 4.6 min.", "The learned potential PET-OMat, finite-difference Hessian to precondition DFT's relaxation, 2 runs (8 atoms): 9 to 10 s each on 4 vCPUs (AMD EPYC).", "VASP, rev-vdW-DF2 relaxation, 2 runs (8 atoms): 2.8 min (144 k-points, 5 steps) and 6.4 min (350 k-points, 4 steps) on 16 vCPUs (AMD EPYC).", "VASP, rev-vdW-DF2 single point with band energies (8 atoms, 320 k-points, bands at 176 k-points): 2.2 min on 16 vCPUs (AMD EPYC).", "Together these used 4.3 vCPU-hours."]}}